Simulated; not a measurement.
{"formula": "Mo5Si3", "space_group": "I4/mcm", "property": "relaxed structure and ground state", "method": {"name": "r²SCAN0", "program": "dft", "in_general": "The crystal is relaxed with density functional theory in a plane-wave PAW code, using r²SCAN0, a hybrid of r²SCAN with a quarter of exact exchange, with spin. DFT starts from a learned potential's guess (PET-MAD or PET-OMat) where that lies near the starting structure, and from the starting structure too where the guess goes far. A few collinear magnetic orders are tried wherever a moment survives, and the relaxation keeps the starting symmetry unless such an order lowers it. All this is at 0 K, for perfectly ordered crystals, without zero-point energy, spin–orbit coupling, a Hubbard U or long-range dispersion forces. Here r²SCAN relaxes each crystal first and searches its magnetic orders. r²SCAN0 then relaxes it again on a coarser k-mesh, and its energy is corrected to the usual mesh by the change that r²SCAN shows between the two. In HSE06, where we tested it, that leaves an error of about 2 meV per atom in an insulator, and up to 20 in a metal. Where both functionals give a crystal no moments and a gap of over 0.15 eV, and r²SCAN shows that the coarser mesh displaces its structure, that is corrected in the same way."}, "notes": ["r²SCAN0 began from r²SCAN's result, and ran on a coarser k-mesh. Its energy is corrected to the usual mesh by the change that r²SCAN shows between the two, which in a metal leaves it uncertain by 5 to 20 meV per atom."], "structure": {"cell": {"a": 9.593, "c": 4.857}, "sites": [["Mo", "4b", 0, 0.5, 0.25], ["Mo", "16k", 0.0767, 0.2236, 0], ["Si", "4a", 0, 0, 0.25], ["Si", "8h", 0.1676, 0.6676, 0]], "relaxed_in": "r²SCAN0", "starting_structure": "a measured one from the Crystallography Open Database", "before_relaxation": {"space_group": "I4/mcm", "cell": {"a": 9.62, "c": 4.9}, "sites": [["Mo", "4b", 0, 0.5, 0.25], ["Mo", "16k", 0.074, 0.223, 0], ["Si", "4a", 0, 0, 0.25], ["Si", "8h", 0.17, 0.67, 0]]}}, "values": {"volume_Å3_per_atom": 13.97, "density_g_per_cm3": 8.38, "formation_energy_eV_per_atom": -0.422, "band_gap_eV": 0.0, "magnetic_order": "ferromagnetic", "net_spin_moment_μB_per_formula_unit": 1.16, "largest_atomic_spin_moment_μB": 0.22}, "measured": ["Measured at an unlisted temperature: a = 9.620 Å and c = 4.900 Å (Acta Chemica Scandinavica 9, 1107, 1955; COD 1537674). The relaxed volume is 1.4% smaller. In the measured cell, the relaxed fractional coordinates put every atom within 0.04 Å of its measured place."], "notes_on_the_results": {"notes": ["Relaxed Mo₅Si₃: space group I4/mcm, 16 atoms in the primitive cell, 13.97 Å³ per atom, 8.38 g/cm³", "Neighbours: Mo1 has 10 Mo (2 at 2.43 and 8 at 3.01 Å) and 4 Si at 2.58 Å. Mo2 has 6 Si (1 at 2.51, 3 at 2.57 and 2 at 2.78 Å) and 9 Mo at 2.71 to 3.21 Å. Si1 has 2 Si at 2.43 Å and 8 Mo at 2.57 Å. Si2 has 10 Mo at 2.51 to 2.78 Å.", "Formation energy: −0.422 eV per atom, from bcc Mo (space group Im-3m) and Si (space group Fd-3m).", "Magnetism: ferromagnetic, with a net moment of 1.16 μB per formula unit (μ₀M = 0.121 T). The moments within atomic spheres, whose radii are about 0.4 of each atom's shortest bond and so grow with it, are Mo1 0.11, Mo2 0.22 μB. r²SCAN gives smaller moments or none. These came from a start with parallel high spins in r²SCAN0, which ended 3 meV per atom below its run from r²SCAN's state, before any atom moved. Opposed spins of that size weren't tried, so they may lie lower.", "r²SCAN had relaxed the crystal to 14.22 Å³ per atom.", "Band gap (r²SCAN0): none, so it is a metal."]}, "run_times": {"this_calculation": ["The learned potential PET-MAD, first guess at the structure, which DFT may not use (16 atoms): 11 s on 4 vCPUs (AMD EPYC).", "r²SCAN single point, 12 runs: from 5 s (16 atoms, 81 k-points) to 32 s (32 atoms, 80 k-points, spin-polarised, light settings) on 4 vCPUs, summing to 3.2 min.", "r²SCAN single point, 5 runs (spin-polarised): from 5 s (16 atoms, 160 k-points, light settings) to 16 s (16 atoms, 384 k-points) on 16 vCPUs (AMD EPYC), summing to 50 s.", "r²SCAN relaxation, 2 runs (16 atoms): 15 s (160 k-points, 5 steps) and 19 s (375 k-points, 4 steps) on 4 vCPUs (AMD EPYC 9R45).", "r²SCAN0 single point, 3 runs (16 atoms, 81 k-points): from 2.0 min to 25 min (spin-polarised) on 16 vCPUs (AMD EPYC), summing to 32 min.", "r²SCAN0 relaxation, 2 runs (16 atoms, 81 k-points, 5 steps): 9.7 min and 16 min (spin-polarised) on 16 vCPUs (AMD EPYC).", "Together these used 16 vCPU-hours."]}}